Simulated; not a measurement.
{"formula": "Ag2CdZnF8", "space_group": "P-1", "property": "effective masses", "method": {"name": "r²SCAN without spin–orbit coupling or phonons, as the bare bands' conductivity masses, averaged over each edge's carriers at 300 K", "program": "The DFT code and BoltzTraP2 26.3.1"}, "notes": ["A carrier's mass is the harmonic mean over directions.", "The distance to the next band is the least at one k-point, among the states within 0.1 eV of the edge.", "The moments are held in their order, which a real crystal may have lost at 300 K. Another order, even of nearly the same energy, can halve or double a heavy mass.", "The remaining notes are on the crystal's structure and ground state.", "r²SCAN can choose the wrong magnetic order, or give one to a crystal that really has none."], "caution": "Some of these results are doubtful; see the notes after them.", "values": {"electron_mass_mₑ": 5.4, "electron_masses_by_direction_mₑ": {"at 23° from the normal to the ac plane": 3.0, "at 11° from [10−1]": 6.1, "at 21° from [111]": 16}, "electron_density_of_states_mass_mₑ": 6.8, "effective_density_of_conduction_states_at_300_K_per_cm3": 4.5e+20, "distance_to_the_next_conduction_band_of_its_spin_eV": 0.08, "hole_mass_mₑ": 5.0, "hole_masses_by_direction_mₑ": {"at 26° from the normal to the ac plane": 2.4, "at 27° from a": 7.4, "at 11° from [1−1−1]": 22}, "hole_density_of_states_mass_mₑ": 9.9, "effective_density_of_valence_states_at_300_K_per_cm3": 7.8e+20, "distance_to_the_next_valence_band_of_its_spin_eV": 0.04}, "structure": {"cell": {"a": 4.943, "b": 4.964, "c": 6.919, "alpha": 85.93, "beta": 86.79, "gamma": 87.9}, "sites": [["Ag", "2i", 0.4907, 0.4905, 0.2611], ["Cd", "1a", 0, 0, 0], ["Zn", "1b", 0, 0, 0.5], ["F", "2i", 0.1779, 0.7974, 0.7345], ["F", "2i", 0.1809, 0.8003, 0.272], ["F", "2i", 0.2896, 0.2638, 0.4854], ["F", "2i", 0.3188, 0.2915, 0.9741]], "relaxed_in": "r²SCAN", "starting_structure": "a calculated one from the Alexandria database"}, "ground_state": {"method": "r²SCAN", "program": "dft", "energy_above_hull_meV_per_atom": 45, "magnetic_order": "antiferromagnetic"}, "notes_on_the_results": {"notes": ["The gap of these bands, 0.98 eV, is well under HSE06's, 2.76, so their edges may be other states than the real ones, or have other shapes.", "The magnetic cell is twice as large as the crystal's primitive cell. That folds the bands, so the next band can be the same one, brought from another wavevector.", "The remaining notes are on the crystal's structure and ground state.", "Without a U, the gap in r²SCAN of a compound with moments on an open d shell can be several times too narrow."], "on_the_method": {"known_error": "We have no test on magnets or on bands as narrow as its electrons' and holes', whose masses depend strongly on the functional, and whose real carriers often hop as small polarons."}}, "run_times": {"this_property": ["r²SCAN single point with band energies, 6 runs (24 atoms, 120 k-points, spin-polarised): from 26 s (bands at 2 k-points) to 2.7 min (bands at 320 k-points) on 16 vCPUs (Intel Xeon), summing to 8.1 min.", "BoltzTraP2, band interpolation and Boltzmann transport (24 atoms, 12 bands, 598 irreducible k-points): 11 s on 4 vCPUs (AMD EPYC).", "Together these used 2.2 vCPU-hours."]}}